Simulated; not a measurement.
{"formula": "Hg6Si2O7", "space_group": "C2/m", "property": "lattice thermal conductivity", "of": {"temperature_K": 300}, "method": {"name": "the phonons' Boltzmann equation with three-phonon, four-phonon and isotope scattering, and wave-like tunnelling between branches, on forces from r²SCAN", "program": "The DFT code, phono3py 4.13 and FourPhonon 1.3, with our own scripts for the force constants", "known_error": "In our test of r²SCAN near 300 K on 7 crystals with such strongly damped phonons, it was typically a factor of 1.4 from the measured value, and mostly too low."}, "notes": ["The conductivity is a mean over directions, for the perfect lattice as it is at 0 K, whether or not that survives to this temperature.", "The force constants were fitted to the forces in 92 randomly displaced supercells, with Born charges found by perturbation theory with r²SCAN.", "The strongest bonds set the cubic forces' share, which says little of a loosely held atom.", "The carriers' medians are weighted by the heat that each mode carries, and that of the free path needn't be the product of the other two. These medians follow whichever modes still carry the heat, so more scattering can raise them.", "The carriers' speed along a direction is only its part that way, and the figures that name no direction are of the mean.", "Branches are counted from the lowest at each wavevector.", "The phonons' mesh has 490 wavevectors, and a listed mode's share of the heat is that of all its equivalent wavevectors together. The modes nearest Γ also stand for the longer waves that the mesh misses, so their shares, and those of the lowest frequencies, depend on the mesh. The four-phonon rates are sampled at random, so the lifetime and share of a mode that is scattered mostly that way can be far off.", "Tunnelling between branches is in the conductivity, and is left out of the shares of the heat and of the medians.", "An element's sites are numbered in the order in which the structure lists them.", "Wavevectors q are in the reciprocal axes of the conventional cell.", "The values leave out spin–orbit coupling.", "The remaining notes are on the crystal's structure and ground state.", "The gap in r²SCAN is typically 20 to 30% too narrow, by our tests."], "caution": "Some of these results are doubtful; see the notes after them.", "structure": {"cell": {"a": 11.818, "b": 7.634, "c": 6.1, "beta": 111.57}, "sites": [["Hg", "4i", 0.3853, 0, 0.9528], ["Hg", "8j", 0.116, 0.26, 0.5831], ["Si", "4i", 0.1474, 0, 0.1031], ["O", "2a", 0, 0, 0], ["O", "4i", 0.1944, 0, 0.8805], ["O", "8j", 0.1937, 0.1766, 0.262]], "relaxed_in": "r²SCAN", "starting_structure": "a measured one from the Crystallography Open Database"}, "values": {"conductivity_W_per_m_K": 1.5, "conductivity_by_axis_W_per_m_K": {"a": 2.7, "b": 0.89, "c": 0.81}, "principal_conductivities_W_per_m_K": [0.8, 0.89, 2.9], "isotopically_pure_conductivity_W_per_m_K": 1.5, "conductivity_in_100_nm_grains_W_per_m_K": 1.3, "conductivity_by_axis_within_one_100_nm_grain_W_per_m_K": {"a": 2.2, "b": 0.73, "c": 0.69}, "frequency_below_which_heat_is_carried_in_100_nm_grains_cm-1": {"50%": 40, "90%": 179}, "percent_of_heat_by_the_lowest_three_branches_in_100_nm_grains": 51, "lattice_thermal_diffusivity_mm2_per_s": 0.81, "isochoric_heat_capacity_MJ_per_m3_K": 1.91, "heat_carriers": {"median_free_path_nm": 13, "median_speed_km_per_s": 1.5, "median_lifetime_ps": 9.0, "percent_of_heat_capacity_that_carries_half_the_heat": 1.2}, "heat_carriers_along_the_best_direction": {"median_speed_km_per_s": 1.5, "median_lifetime_ps": 8.4, "percent_of_heat_capacity_that_carries_half_the_heat": 0.98}, "heat_carriers_along_the_worst_direction": {"median_speed_km_per_s": 0.91, "median_lifetime_ps": 9.7, "percent_of_heat_capacity_that_carries_half_the_heat": 0.71}, "frequency_below_which_heat_is_carried_cm-1": {"50%": 34, "90%": 174}, "percent_of_heat_by_frequency_cm-1": {"0 to 25": 33, "25 to 50": 34, "50 to 75": 11, "75 to 100": 5, "100 to 125": 1, "125 to 150": 2, "150 to 175": 5, "175 to 200": 4, "200 to 225": 0, "over 225": 5}, "percent_of_heat_by_branch": {"1": 15, "2": 21, "3": 24, "4": 2, "5": 2, "6": 2, "7 to 45": 34}, "modes_that_carry_the_most_heat": [{"branch": 3, "at": "q = (0, 0, 1/7)", "equivalent_wavevectors": 2, "frequency_cm-1": 24, "speed_km_per_s": 4.2, "lifetime_ps": 24, "percent_of_heat": 4.5}, {"branch": 3, "at": "q = (1/5, 0, −1/7)", "equivalent_wavevectors": 2, "frequency_cm-1": 26, "speed_km_per_s": 4.5, "lifetime_ps": 15, "percent_of_heat": 3.2}, {"branch": 3, "at": "q = (1/5, 0, 0)", "equivalent_wavevectors": 2, "frequency_cm-1": 39, "speed_km_per_s": 5.9, "lifetime_ps": 11, "percent_of_heat": 3.1}, {"branch": 3, "at": "q = (1/5, 1/7, 0)", "equivalent_wavevectors": 4, "frequency_cm-1": 40, "speed_km_per_s": 4.8, "lifetime_ps": 9.0, "percent_of_heat": 3.1}, {"branch": 3, "at": "q = (1/5, 1/7, −1/7)", "equivalent_wavevectors": 4, "frequency_cm-1": 30, "speed_km_per_s": 3.6, "lifetime_ps": 13, "percent_of_heat": 2.9}, {"branch": 2, "at": "q = (0, 1/7, 0)", "equivalent_wavevectors": 2, "frequency_cm-1": 11, "speed_km_per_s": 1.7, "lifetime_ps": 91, "percent_of_heat": 2.3}, {"branch": 2, "at": "q = (1/5, 0, 0)", "equivalent_wavevectors": 2, "frequency_cm-1": 10, "speed_km_per_s": 1.7, "lifetime_ps": 100, "percent_of_heat": 2.3}, {"branch": 3, "at": "q = (0, 1/7, 1/7)", "equivalent_wavevectors": 4, "frequency_cm-1": 29, "speed_km_per_s": 3.0, "lifetime_ps": 12, "percent_of_heat": 1.9}], "heat_capacity_weighted_anharmonic_linewidth_percent_of_frequency": 4.3, "cubic_forces_at_classical_thermal_displacements_percent_of_harmonic": 16, "four_phonon_percent_of_heat_carrying_phonons_scattering": 29, "tunnelling_percent_of_conductivity": 17}, "ground_state": {"method": "r²SCAN", "program": "dft", "energy_above_hull_meV_per_atom": 0, "magnetic_order": "none"}, "notes_on_the_results": {"notes": ["The direction of the lowest principal value lies 3° from c.", "The conductivity would be 44% higher without four-phonon scattering, and unchanged in the relaxation-time approximation.", "Our own correction for the longest sound waves, which phono3py's mesh samples poorly, gives 12% of the conductivity.", "The grains' walls are taken to scatter every phonon. The conductivity in grains includes 0.26 W/(m K) of tunnelling, which was calculated again with the walls' scattering added to the modes' widths. The values by axis within one grain include tunnelling.", "Tunnelling isn't calculated again for the mean values without four-phonon scattering and with one isotope of each element, but is held at 0.25 W/(m K).", "By the fitted force constants, the lowest optical mode at Γ is 44 cm⁻¹, moving the atoms mostly along b, with 99% of its kinetic energy on Hg (69% on Hg1 and 29% on Hg2); and the lowest mode of the waves that double the cell, at q = (1, 0, 1/2), is 16 cm⁻¹, with 93% of its kinetic energy on Hg (48% on Hg2 and 45% on Hg1). Under 40 cm⁻¹ the fit can be off by tens of cm⁻¹, and can hide a weak instability. A mode can be low because its atoms are heavy, so these shares needn't show which atom is held most loosely.", "At 300 K its phonons are strongly damped. Heat then also shifts their frequencies, which is left out, and can change the value by a third or more.", "A separate calculation of its harmonic spectrum, by frozen waves, found no imaginary mode at its own wavevectors."]}, "run_times": {"this_property": ["Drawing of randomly displaced supercells: 2 s on 4 vCPUs (AMD EPYC).", "r²SCAN single point, 96 runs: from 9 s (45 atoms, 9 k-points) to 37 s (75 atoms, 16 k-points) on 16 vCPUs (AMD EPYC), summing to 31 min.", "r²SCAN DFPT permittivity and Born charges with their ground state (15 atoms, 60 k-points, further k-points of its own for the field's response): 83 s on 4 vCPUs (Intel Xeon).", "phono3py and FourPhonon, phonon Boltzmann transport with three-phonon scattering and randomly sampled four-phonon processes, after a fit of force constants to given forces (15 atoms, 490 three-phonon q-points): 5.3 min on 16 vCPUs (AMD EPYC).", "Together these used 9.7 vCPU-hours."]}}